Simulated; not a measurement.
{"formula": "BaFe2F8", "space_group": "C2", "property": "band gap", "method": {"name": "HSE06, without phonons or spin–orbit coupling", "program": "dft", "known_error": "In our tests on 44 magnetic insulators of 3d metals, HSE06 missed the measured gap, mostly an edge of absorption, by 0.7 eV on average, and was usually too wide."}, "notes": ["Excitations within a partly filled d shell can absorb light far below this gap.", "Coordinates of k are in the reciprocal axes of the conventional cell.", "The remaining notes are on the crystal's structure and ground state.", "r²SCAN+U can choose the wrong magnetic order, or give one to a crystal that really has none."], "values": {"band_gap_eV": 5.23, "gap_type": "direct", "valence_top_at": "zone-boundary point k = (0.5, 0.5, −0.5)", "conduction_bottom_at": "zone-boundary point k = (0.5, 0.5, −0.5)", "least_direct_gap_eV": 5.23, "sizes_of_the_largest_moments_within_atomic_spheres_μB": {"Fe": 4.07, "F": 0.12}}, "structure": {"cell": {"a": 13.879, "b": 4.686, "c": 4.757, "beta": 98.74}, "sites": [["Ba", "2a", 0, 0, 0], ["Fe", "4c", 0.1948, 0.6517, 0.7176], ["F", "4c", 0.0909, 0.4765, 0.8725], ["F", "4c", 0.099, 0.8903, 0.5159], ["F", "4c", 0.2017, 0.3788, 0.4191], ["F", "4c", 0.2039, 0.933, 0.0372]], "relaxed_in": "r²SCAN+U (U = 2.5 eV on Fe)", "starting_structure": "a guess, made by putting other elements into another crystal's structure, and relaxing or resizing it with learned potentials"}, "ground_state": {"method": "r²SCAN+U", "program": "dft", "energy_above_hull_meV_per_atom": 4, "band_gap_eV": 3.9, "magnetic_order": "antiferromagnetic"}, "run_times": {"this_property": ["HSE06 single point with band energies (11 atoms, 36 k-points, bands at 7 k-points, spin-polarised): 50 s on 16 vCPUs (AMD EPYC)."]}}